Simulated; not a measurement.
{"formula": "CaAl4S7", "space_group": "Pmn2_1", "property": "point defect", "of": {"defect": "interstitial Al"}, "method": {"name": "r²SCAN supercell at one k-point, searched from several starting structures in PBEsol, corrected for its size, and set against HSE06's band edges", "program": "VASP 6.6.1, with our DFT code for the band edges and the permittivity, and pydefect 0.10.1 for the correction"}, "notes": ["Charges from +3 to −1 were calculated, in a supercell of 96 atoms whose images lie 12.5 Å apart. There, at one mean-value k-point, away from Γ, VASP relaxed twelve defect structures with PBEsol, and then, with r²SCAN, the best at each charge that the defect held. A relaxation stops, often at its first step in the second functional, once it is predicted to gain under 4 meV more in the first or 8 meV in the second, and that gain is counted. One that runs out of steps may have up to 50 meV left. The size correction (after Kumagai and Oba) uses a static permittivity of 6.9 to 8.2 by axis.", "The remaining notes are on the crystal's structure and ground state.", "The gap in r²SCAN is typically 20 to 30% too narrow, by our tests."], "caution": "Some of these results are doubtful; see the notes after them.", "values": {"host_band_gap_eV": 4.52, "stable_charges": [3, 2, 1, -1], "further_charges_may_be_stable": true, "transition_levels": [{"charges": "+3/+2", "above_valence_band_eV": 0.9, "below_conduction_band_eV": 3.62}, {"charges": "+2/+1", "above_valence_band_eV": 2.26, "below_conduction_band_eV": 2.26}, {"charges": "+1/-1", "above_valence_band_eV": 3.78, "below_conduction_band_eV": 0.74}], "formation_energy_with_fermi_level_at_valence_band_top_eV": {"+3": -4.72, "+2": -3.82, "+1": -1.56, "0": 2.23, "-1": 6.0}, "formation_energy_with_fermi_level_in_mid_gap_eV": 0.7, "growth_for_these_energies": {"favours_the_defect": "most", "chemical_potentials_from_elements_at_0_K_eV": {"Al": 0.0}, "in_equilibrium_with": ["the phases into which the crystal would decompose, in its place", "elemental Al"]}, "opposite_growth": {"chemical_potentials_from_elements_at_0_K_eV": {"Al": -3.11}, "in_equilibrium_with": ["the phases into which the crystal would decompose, in its place", "elemental S", "solid Al₂S₃ from the Materials Project"], "adds_to_formation_energy_eV": 3.11}, "unpaired_electrons": {"+3": 0, "+2": 1, "+1": 0, "-1": 0}, "capture_of_a_carrier": {"charge_before": 2, "captures": "electron", "zero_phonon_line_eV": 2.26, "relaxation_energy_eV": 0.5, "mean_phonon_energy_meV": null, "huang_rhys_factor": null, "classical_barrier_to_nonradiative_capture_eV": null, "emission_peak_if_radiative_eV": 1.76, "emission_width_at_300_K_eV": 0.45}}, "structure": {"cell": {"a": 15.119, "b": 6.263, "c": 6.065}, "sites": [["Ca", "2a", 0, 0.0793, 0], ["Al", "4b", 0.1203, 0.6522, 0.2228], ["Al", "4b", 0.2493, 0.8352, 0.7341], ["S", "2a", 0, 0.812, 0.3603], ["S", "4b", 0.1184, 0.7286, 0.8612], ["S", "4b", 0.1191, 0.3064, 0.3114], ["S", "4b", 0.2448, 0.8176, 0.3543]], "relaxed_in": "r²SCAN", "starting_structure": "a guess, made by putting other elements into another crystal's structure, and relaxing or resizing it with learned potentials"}, "ground_state": {"method": "r²SCAN", "program": "our DFT code", "energy_above_hull_meV_per_atom": 53, "magnetic_order": "none"}, "notes_on_the_results": {"notes": ["Aligned by the mean electrostatic potential, HSE06's valence-band top lies 0.45 eV below r²SCAN's, and its conduction-band bottom 0.16 eV above r²SCAN's, whose gap is 3.92 eV with the supercell's settings. Unless it is said below, a deep level stays put while those edges move, so its depth changes by that edge's shift.", "The level (+1/−1) takes more than one electron at once, but there the charge 0 lies 0.02 eV higher, so near that a negative U isn't shown.", "At a charge of +3, it has 3 S at 2.18 Å, and one Ca atom has moved 2.2 Å away from it. At a charge of +2, with one unpaired electron and 43% of the atoms' spin on one Al, it has 3 S at 2.28 to 2.31 Å, and one Ca atom has moved 2.1 Å away from it. At a charge of +1, it has 3 S at 2.54 to 2.61 Å. At a charge of −1, it has 2 S at 2.43 Å and 2 Al at 2.91 Å.", "These energies put the crystal 53 meV per atom above its competing phases of other formulas, so it is taken as level with them, which narrows the chemical potentials' range or fixes them.", "At a charge of +2 the defect can capture an electron from the conduction-band bottom, which frees 2.26 eV. The atoms then rearrange, by 23.6 amu^½ Å in mass-weighted distance, and give 0.50 eV to phonons, so the emission peaks at 1.76 eV. Of that relaxation, 0.14 eV is the correction for the cell's size, mostly for the ions' polarisation beyond it. The motion and its forces are only those within the cell. An atom moves by 1.5 Å or more, so that distance is too long if a like site lies nearer. By the forces that set off that motion, the phonons' mean energy is 58 meV, and so the Huang–Rhys factor is 8.7. That makes the band 0.40 eV wide at half its height in the cold, and 0.45 eV at 300 K. The two states' parabolas cross 1.6 eV up, which is the classical barrier to capture without light. Any error in HSE06's gap passes into these energies. One pair of parabolas doesn't describe so long a move, so the phonons' energy, the Huang–Rhys factor and the barrier can't be trusted. In our tests in GaN, this method's emission peaks were 0.15 to 0.9 eV too low.", "With the Fermi level less than 1.91 eV above the valence-band top its energy is below zero, so it would form until it had pushed the Fermi level back. No growth is in equilibrium with so unstable a crystal. Its own atoms' chemical potentials are on average 0.05 eV higher than those that are used, and one element's may be many times that, which would shift the formation energies, but not the levels.", "The size correction reaches 1.9 eV, so the energy at a charge of +3 is less sure. Each charge's spin was chosen at a k-point that splits degenerate levels, and in PBEsol unless another came close there, so a higher one may be the true one. Only its likeliest places were calculated, so a lower one may have been missed. At a charge of +3 and +2 it has pushed one Ca so far that it may have taken that atom's site, and left that atom as the interstitial. The two may then cost less apart. Only the nearest neighbours are listed, so longer bonds may be left out. HSE06 often makes so wide a gap too narrow, by a few tenths of an eV or, in the widest, by over 2 eV, so levels may lie further from one edge or both than is given, and one just inside the true gap may be missed. The edges' error also passes into the formation energies of charged states, and of those with a shallow or localised carrier."], "on_the_method": {"known_error": "This sort of defect wasn't checked systematically, but donors' levels deeper than 0.1 eV were 0.4 eV from measured ones on average, and anion vacancies' 0.6 eV; formation energies were 0.5 eV off for Schottky and Frenkel pairs, nearly all in halides, and a like calculation of neutral oxygen vacancies was 0.8 eV off."}}, "run_times": {"this_property": ["Our DFT code, r²SCAN single point (24 atoms, 18 k-points): 22 s on 4 vCPUs (AMD EPYC).", "Our DFT code, HSE06 single point with band energies (24 atoms, 12 k-points, bands at 5 k-points): 2.7 min on 16 vCPUs (AMD EPYC).", "Our DFT code, r²SCAN single point with band energies (24 atoms, 36 k-points, bands at 4 k-points): 35 s on 4 vCPUs (AMD EPYC).", "Our DFT code, r²SCAN DFPT Γ-point phonons, permittivity and Born charges with their ground state (24 atoms, 18 k-points, further k-points of its own for the field's response): 76 s on 16 vCPUs (AMD EPYC).", "pydefect, finite-size charge corrections, 16 runs: 2 to 3 s each on 4 vCPUs (AMD EPYC), summing to 35 s.", "Its runs, timed or not, include those on the perfect crystal, and any on an element, but not those behind its hull of competing phases."]}}